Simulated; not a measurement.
{"what": "the Al 2p and O 1s XPS lines at a defect", "defect": "a vacancy of O", "place": "2.9 Å into the amorphous Al₂O₃ from interface 2, the N face, (000-1), of Al₀.₂₅Ga₀.₇₅N under Al₂O₃", "stack": "Al₂O₃ on Al₀.₂₅Ga₀.₇₅N(0001)", "series": ["XPS lines: the O vacancy in a stack of Al₂O₃ on Al₀.₂₅Ga₀.₇₅N(0001), by its depth at interface 2, the N face, (000-1), of Al₀.₂₅Ga₀.₇₅N under Al₂O₃"], "model": "The clean cell has 285 atoms and is 11.5 × 11.5 Å in the plane. It repeats 13 Å of Al₀.₂₅Ga₀.₇₅N and 11 Å of amorphous Al₂O₃, with no vacuum. The cell is a periodic stack of 13 Å of Al₀.₂₅Ga₀.₇₅N(0001), at GaN's r²SCAN lattice in the plane, and 11 Å of amorphous Al₂O₃, of about 3.2 g/cm³. The alloy's Al atoms lie at random, while its band edges are those of an ordered crystal. The channel's two faces have 12 N–Al, 10 Ga–O, 4 Al–O, 3 N–H and 1 Ga–H bonds. The film has just enough oxygen to close every shell. The learned potentials NEP89 and PET-MAD melted the film and cooled it over about 110 ps, with restraints that kept the faces' chosen bonds, the layers and a small dipole, and hindered its crystallising. It was chosen from several such quenches for a clean gap and a weak field in the channel, in r²SCAN, as Al₂O₃ on GaN(0001), whose elements were then changed. r²SCAN made and undid 24 defects in it, to let it settle, and relaxed its atoms and its period. A real interface has many local structures, and this is only one model. The disorder of so small a cell leaves a built-in field of about 0.6 V/nm in the film, in HSE06, which shifts its levels with depth. The Al₂O₃ has partly ordered, following the crystal, with its O in five planes, so it is no true glass, though its band edges are taken as the glass's.", "method": "XPS binding energies by ΔSCF in VASP 6.6.1, with plane waves to 420 eV and PAW potentials, in the screened hybrid HSE06, the meta-GGA r²SCAN and the GGA PBEsol, each self-consistent. A binding energy is the total energy with one core electron taken from one atom, less the ground state's, with the atoms held. The valence electrons relax about the hole. The hole is spherical and has no spin, and the other core electrons are frozen, so there are no multiplets, spin–orbit splittings, satellites or widths. The structures were relaxed beforehand in our DFT code's HSE06. The runs have the one k-point (¼, ¼, ¼). The electron leaves the cell, and the hole's periodic images are removed by this study's own solution of Komsa and Pasquarello's model, with the layers' calculated optical permittivities. That leaves a lone hole at its nearest interface, with the thick layer on each side going on for ever, and with any layer of under 8.5 Å between them as it is. No layer has free carriers. The defect has the lowest form that a search found near its site, from starts that were built by rule or proposed by learned potentials. It's named as it was built, and its bonds show what it became. Only a few of the added and near atoms have a hole. Most near ones were picked for a bond to an added atom or for the largest change of their potential in our DFT code, so they aren't typical. Each charge has the spin that a search for lower electronic states found in our DFT code, and keeps it with the hole. Of the charges that stayed at the defect, those given are up to three that HSE06 has lowest as the Fermi level crosses the gap of Al₀.₂₅Ga₀.₇₅N, with the one at its top, and the neutral one of a bare O vacancy. None under −4 was tried, and those over +4 only for some impurities and added protons. The defect's own images are removed by that model too, with static permittivities, and its cell is lined up with the clean stack at the far atoms. The PAW files are Al_GW, Ga_d, H, N and O. VASP's warning from BRMIX comes once, as a charged cell's run starts from neutral atoms' densities, and is harmless there. Where mixing didn't settle, a run went on by direct minimisation, and any error from FEXCP is that first try's.", "known_errors": "Against measurements, this study's HSE06 values (r²SCAN's at metals) were off on average by 0.32 eV (28.4%) in 55 shifts of atoms at interfaces or defects (with the right sign in 50 of the 51 of 0.3 eV or more), 0.33 eV (12.1%) in 16 shifts between layers (with the right sign in 16 of the 16 of 0.3 eV or more) and 0.42 eV (42% of a typical shift of 1 eV) in 38 lines counted from another element's or from a metal's Fermi level. Our marks are 25% with nine right signs in ten for each of the first two groups, and 0.5 eV for the third. By those, the first misses. Without GeO₂'s values, whose miss led us to change Ge's PAW file, the first group was 0.29 eV (26.6%) off, and the first misses. 49 more measured values have no calculated one. A measured peak's assignment to a bonding is itself often inferred, and some were measured on another shell, as Ga's and Ge's 3d. Of the shifts in the first two groups, O's 12 were 0.50 eV (32.1%) off. As a test of the frozen core, HSE06's shifts between gas molecules were set against all-electron ΔSCF in PySCF: Al 2p was, on average over 2 shifts, 0.15 eV (12%) off; O 1s was, on average over 15 shifts, 0.02 eV (1%) off. In r²SCAN, a cell of twice the area moved six shifts in three clean stacks by up to 0.04 eV (4% of a shift of 1 eV), and a 4 × 4 mesh of k-points by up to 0.01. A shift between two layers includes this model's interface dipole. Its error can only be judged from the band offsets, which have the functional's own error too. In our DFT code's HSE06 its barrier for holes from Al₀.₂₅Ga₀.₇₅N into amorphous Al₂O₃, at its (0001) face, is 0.77 eV (77%) under the median of 2 laboratories' measurements. Over this study's defects the size checks average 0.02, 0.03 and 0.07 eV at charges 0, ±1 and ±2 (about 9, 3 and 6% of the initial-state changes), though far-reaching forms have none. At ±3 and ±4, where few have one, the correction for the defect's images averages 0.4 eV (25%). No higher charge has one, so those are the least sure. ", "notes": ["With the defect in charge +2, Al236 lies 2.3 Å from its own site in the clean stack; 6 bonds beyond the defect's own atoms have formed or broken, so the changes include a rearrangement of the stack."], "conventions": "A shift is positive where the binding energy is higher, and counts from a layer's mean line in the clean stack: Al 2p from that of the Al₀.₂₅Ga₀.₇₅N and O 1s from that of the amorphous Al₂O₃. A mean line is that of the layer's regular inner atoms, with their mean initial state and the mean screening of up to three of them. A shift's initial-state part is that of the core's Kohn–Sham level in the ground state, and its final-state part is the rest, which comes from how the hole is screened. Each binding energy is calculated as a difference from the same line in a gas, and put on an absolute scale by the measured Al 2p at 79.33 eV in Al(C₅H₇O₂)₃ (as given in Schaaf, Lawrence Berkeley Laboratory preprint LBL-4176, 1975, on an old scale that is probably about 0.2 eV low) and O 1s at 539.9 eV in H₂O (as given in Huang, J. Chem. Theory Comput., 20, 7990, 2024). A shift uses no measured value. The valence edge of Al₀.₂₅Ga₀.₇₅N is its bulk's, at the layer's middle in the clean stack, in each functional's own bands, and a crystal's includes spin–orbit coupling. Its distance from this cell's last filled level is our DFT code's, with r²SCAN's for PBEsol. A measurement from the Fermi level is higher by that level's height over the edge. An IAO charge is an atom's charge in our DFT code's intrinsic atomic orbitals, in HSE06, without the hole. Atoms keep their numbers in the clean stack. A depth counts from the plane that divides two layers, which an interface's own atoms can lie on either side of. Interface 1 is the Ga face, (0001), of Al₀.₂₅Ga₀.₇₅N under Al₂O₃. Interface 2 is the N face, (000-1), of Al₀.₂₅Ga₀.₇₅N under Al₂O₃. Added atoms follow the last. A change is an atom's binding energy with the defect, less its own in the clean stack. Places in Å count from the defect's centre, with z across the layers. A size check is what a cell of twice the area, relaxed again, would add to a line's initial-state part, going by the potential at that atom in our DFT code's HSE06. The values don't include it.", "mean_lines_of_the_clean_stack": [{"line": "Al 2p", "layer": "Al₀.₂₅Ga₀.₇₅N", "inner_atoms": 11, "of_which_a_hole_counts_in_the_mean": 1, "shift_eV": "the zero", "Al 2p binding energy from the valence edge of Al₀.₂₅Ga₀.₇₅N, eV": {"HSE06": 71.44, "r²SCAN": 71.99, "PBEsol": 72.3}, "standard_deviation_of_their_initial_state_shifts_in_PBEsol_eV": 0.08, "slope_of_the_layer's_initial_state_shifts_along_z_in_PBEsol_eV_per_nm": -0.04, "part of the line that is screening by the other layers, in the continuum model, eV": 0.04}, {"line": "Al 2p", "layer": "amorphous Al₂O₃", "inner_atoms": 27, "of_which_a_hole_counts_in_the_mean": 3, "shift_eV": {"HSE06": 1.28, "r²SCAN": 1.3, "PBEsol": 1.19}, "Al 2p binding energy from the valence edge of Al₀.₂₅Ga₀.₇₅N, eV": {"HSE06": 72.72, "r²SCAN": 73.29, "PBEsol": 73.49}, "standard_deviation_of_their_initial_state_shifts_in_PBEsol_eV": 0.39, "slope_of_the_layer's_initial_state_shifts_along_z_in_PBEsol_eV_per_nm": 0.51, "part of the line that is screening by the other layers, in the continuum model, eV": -0.08}, {"line": "O 1s", "layer": "amorphous Al₂O₃", "inner_atoms": 40, "of_which_a_hole_counts_in_the_mean": 3, "shift_eV": "the zero", "O 1s binding energy from the valence edge of Al₀.₂₅Ga₀.₇₅N, eV": {"HSE06": 528.96, "r²SCAN": 529.58, "PBEsol": 529.88}, "standard_deviation_of_their_initial_state_shifts_in_PBEsol_eV": 0.44, "slope_of_the_layer's_initial_state_shifts_along_z_in_PBEsol_eV_per_nm": 0.51, "part of the line that is screening by the other layers, in the continuum model, eV": -0.09}], "the_same_atoms_in_the_clean_stack": [{"atom": "Al236", "place": "3.0 Å into the amorphous Al₂O₃ from interface 2", "bonds_angstrom": {"O184": 1.707, "O266": 1.707, "O229": 1.753, "O216": 1.776}, "iao_charge": 1.37, "Al 2p shift, eV": {"HSE06": 0.95, "r²SCAN": 0.95, "PBEsol": 0.9}, "parts_of_PBEsol's_shift_eV": {"initial_state": 0.14, "final_state": 0.76}}, {"atom": "O219", "place": "1.5 Å into the amorphous Al₂O₃ from interface 2", "bonds_angstrom": {"Al179": 1.707, "Al202": 1.726}, "bond_angles_degrees": [140], "iao_charge": -0.95, "O 1s shift, eV": {"HSE06": -1.32, "r²SCAN": -1.3, "PBEsol": -1.27}, "parts_of_PBEsol's_shift_eV": {"initial_state": -1.03, "final_state": -0.24}}, {"atom": "Al222", "place": "0.8 Å into the amorphous Al₂O₃ from interface 2", "bonds_angstrom": {"O242": 1.747, "O249": 1.786, "O270": 1.811, "N9": 1.868}, "iao_charge": 1.26, "Al 2p shift, eV": {"HSE06": 0.94, "r²SCAN": 0.94, "PBEsol": 0.88}, "parts_of_PBEsol's_shift_eV": {"initial_state": 0.4, "final_state": 0.48}}, {"atom": "O216", "place": "1.2 Å into the amorphous Al₂O₃ from interface 2", "bonds_angstrom": {"Al259": 1.755, "Al236": 1.776, "Al183": 1.809}, "bond_angles_degrees": [95, 112, 129], "iao_charge": -0.91, "O 1s shift, eV": {"HSE06": 0.73, "r²SCAN": 0.71, "PBEsol": 0.67}, "parts_of_PBEsol's_shift_eV": {"initial_state": 0.57, "final_state": 0.1}}], "with_the_defect": [{"charge": "+2", "net_spin_moment_mu_B": 0, "Fermi levels at which our DFT code's HSE06 has it lowest of the charges that stayed at the defect, in eV over the valence edge of Al₀.₂₅Ga₀.₇₅N where that layer comes nearest, in a gap of 3.71 eV": [0.0, 1.95], "place": "2.9 Å into the amorphous Al₂O₃ from interface 2", "new_bonds_angstrom": {"Al195–O217": 2.2, "O205–Al241": 1.84, "O219–Al236": 1.82, "Al236–O249": 1.83, "Al259–O266": 1.88}, "broken_bonds_angstrom": {"Al194–O249": 2.68, "Al195–O205": 3.12, "Al196–O234": 2.83, "Al220–O282": 2.74, "Al236–O266": 3.34}, "atoms_with_a_hole": [{"atom": "Al236", "which": "3.4 Å from the defect's centre", "place": "1.9 Å into the amorphous Al₂O₃ from interface 2", "bonds_angstrom": {"O229": 1.741, "O216": 1.801, "O219": 1.822, "O249": 1.829}, "iao_charge": 1.36, "Al 2p shift, eV": {"HSE06": 2.88, "r²SCAN": 2.85, "PBEsol": 2.68}, "parts_of_PBEsol's_shift_eV": {"initial_state": 2.04, "final_state": 0.64}, "change_eV": {"HSE06": 1.93, "r²SCAN": 1.9, "PBEsol": 1.78}, "parts_of_PBEsol's_change_eV": {"initial_state": 1.89, "final_state": -0.11}}, {"atom": "O219", "which": "5.2 Å from the defect's centre", "place": "1.4 Å into the amorphous Al₂O₃ from interface 2", "bonds_angstrom": {"Al236": 1.822, "Al179": 1.877, "Al202": 1.912}, "bond_angles_degrees": [117, 119, 124], "iao_charge": -0.86, "O 1s shift, eV": {"HSE06": 1.58, "r²SCAN": 1.56, "PBEsol": 1.45}, "parts_of_PBEsol's_shift_eV": {"initial_state": 1.71, "final_state": -0.26}, "change_eV": {"HSE06": 2.9, "r²SCAN": 2.85, "PBEsol": 2.72}, "parts_of_PBEsol's_change_eV": {"initial_state": 2.74, "final_state": -0.02}}, {"atom": "Al222", "which": "3.5 Å from the defect's centre", "place": "0.9 Å into the amorphous Al₂O₃ from interface 2", "bonds_angstrom": {"O242": 1.779, "O249": 1.857, "O270": 1.883, "N9": 1.886}, "iao_charge": 1.26, "Al 2p shift, eV": {"HSE06": 2.51, "r²SCAN": 2.49, "PBEsol": 2.33}, "parts_of_PBEsol's_shift_eV": {"initial_state": 1.9, "final_state": 0.43}, "change_eV": {"HSE06": 1.58, "r²SCAN": 1.55, "PBEsol": 1.46}, "parts_of_PBEsol's_change_eV": {"initial_state": 1.5, "final_state": -0.04}}, {"atom": "O216", "which": "2.6 Å from the defect's centre", "place": "1.2 Å into the amorphous Al₂O₃ from interface 2", "bonds_angstrom": {"Al183": 1.797, "Al236": 1.801, "Al259": 1.89}, "bond_angles_degrees": [108, 114, 137], "iao_charge": -0.88, "O 1s shift, eV": {"HSE06": 1.64, "r²SCAN": 1.6, "PBEsol": 1.5}, "parts_of_PBEsol's_shift_eV": {"initial_state": 1.68, "final_state": -0.18}, "change_eV": {"HSE06": 0.91, "r²SCAN": 0.89, "PBEsol": 0.83}, "parts_of_PBEsol's_change_eV": {"initial_state": 1.1, "final_state": -0.27}}], "near_atoms_angstrom": {"Al183": [0.14, 0.14, 2.15], "O270": [-1.52, -0.39, 1.61], "Al241": [-2.05, -0.58, -0.97], "O187": [1.46, -1.0, 1.72], "O216": [0.37, 1.87, 1.71], "O235": [-1.57, -2.18, -0.41], "O215": [-2.66, 0.99, -0.36], "O175": [-1.41, -0.13, -2.55], "O266": [2.27, 1.96, -0.03], "O185": [1.31, 0.17, -2.78], "O250": [1.06, -2.96, -0.19], "O229": [-0.85, 3.01, -0.67], "O237": [3.05, -0.89, -0.9], "Al236": [-0.63, 3.21, 1.04], "Al280": [-1.92, -2.21, 1.94], "Al222": [-2.75, 0.98, 2.01], "Al251": [1.1, -2.93, 1.74], "O219": [-0.34, 4.96, 1.47]}, "PBEsol's initial-state changes of the near atoms' lines, with no hole, eV": {"Al183 2p": 0.82, "O270 1s": 1.35, "Al241 2p": 1.42, "O187 1s": 1.09, "O216 1s": 1.1, "O235 1s": 0.59, "O215 1s": 0.75, "O175 1s": 0.79, "O266 1s": -0.52, "O185 1s": 0.42, "O250 1s": 0.73, "O229 1s": 0.55, "O237 1s": 0.45, "Al236 2p": 1.89, "Al280 2p": 1.11, "Al222 2p": 1.5, "Al251 2p": 0.87}}, {"charge": "0", "net_spin_moment_mu_B": 0, "Fermi levels at which our DFT code's HSE06 has it lowest of the charges that stayed at the defect, in eV over the valence edge of Al₀.₂₅Ga₀.₇₅N where that layer comes nearest, in a gap of 3.71 eV": [1.96, 3.71], "place": "2.9 Å into the amorphous Al₂O₃ from interface 2", "new_bonds_angstrom": {"Al236–Al241": 2.54}, "atoms_with_a_hole": [{"atom": "Al236", "which": "1.5 Å from the defect's centre", "place": "3.1 Å into the amorphous Al₂O₃ from interface 2", "bonds_angstrom": {"O266": 1.755, "O229": 1.811, "O216": 1.835, "Al241": 2.543}, "iao_charge": 0.92, "Al 2p shift, eV": {"HSE06": 0.2, "r²SCAN": 0.15, "PBEsol": 0.22}, "parts_of_PBEsol's_shift_eV": {"initial_state": -0.03, "final_state": 0.25}, "change_eV": {"HSE06": -0.76, "r²SCAN": -0.81, "PBEsol": -0.67}, "parts_of_PBEsol's_change_eV": {"initial_state": -0.17, "final_state": -0.5}, "size_check_eV": 0.01}, {"atom": "O219", "which": "5.7 Å from the defect's centre", "place": "1.5 Å into the amorphous Al₂O₃ from interface 2", "bonds_angstrom": {"Al179": 1.705, "Al202": 1.723}, "bond_angles_degrees": [141], "iao_charge": -0.95, "O 1s shift, eV": {"HSE06": -1.36, "r²SCAN": -1.33, "PBEsol": -1.3}, "parts_of_PBEsol's_shift_eV": {"initial_state": -1.07, "final_state": -0.23}, "change_eV": {"HSE06": -0.04, "r²SCAN": -0.04, "PBEsol": -0.03}, "parts_of_PBEsol's_change_eV": {"initial_state": -0.04, "final_state": 0.01}, "size_check_eV": -0.01}, {"atom": "Al222", "which": "3.6 Å from the defect's centre", "place": "0.8 Å into the amorphous Al₂O₃ from interface 2", "bonds_angstrom": {"O242": 1.746, "O249": 1.773, "O270": 1.847, "N9": 1.877}, "iao_charge": 1.26, "Al 2p shift, eV": {"HSE06": 1.04, "r²SCAN": 1.04, "PBEsol": 0.97}, "parts_of_PBEsol's_shift_eV": {"initial_state": 0.51, "final_state": 0.46}, "change_eV": {"HSE06": 0.1, "r²SCAN": 0.1, "PBEsol": 0.1}, "parts_of_PBEsol's_change_eV": {"initial_state": 0.11, "final_state": -0.01}, "size_check_eV": 0.02}, {"atom": "O216", "which": "2.4 Å from the defect's centre", "place": "1.3 Å into the amorphous Al₂O₃ from interface 2", "bonds_angstrom": {"Al183": 1.751, "Al259": 1.772, "Al236": 1.835}, "bond_angles_degrees": [100, 115, 125], "iao_charge": -0.9, "O 1s shift, eV": {"HSE06": 0.62, "r²SCAN": 0.6, "PBEsol": 0.56}, "parts_of_PBEsol's_shift_eV": {"initial_state": 0.68, "final_state": -0.12}, "change_eV": {"HSE06": -0.11, "r²SCAN": -0.11, "PBEsol": -0.11}, "parts_of_PBEsol's_change_eV": {"initial_state": 0.11, "final_state": -0.22}, "size_check_eV": 0.03}], "near_atoms_angstrom": {"Al236": [0.54, 1.35, -0.2], "Al241": [-1.26, -0.33, -0.81], "Al183": [0.14, -0.01, 2.16], "O216": [0.71, 1.56, 1.62], "O270": [-1.57, -0.42, 1.75], "O187": [1.48, -1.14, 1.77], "O235": [-1.78, -2.03, -0.48], "O229": [-0.57, 2.69, -0.7], "O175": [-1.18, -0.1, -2.61], "O215": [-2.72, 0.73, -0.53], "O266": [2.16, 1.94, -0.56], "O250": [1.05, -2.86, -0.24], "O185": [1.51, 0.15, -2.83], "O237": [3.25, -0.9, -0.94], "Al194": [-2.38, 2.56, -0.59], "Al257": [-0.59, -3.43, -0.77], "Al280": [-1.99, -2.18, 2.0], "Al222": [-2.79, 0.93, 2.06], "O219": [-0.23, 5.47, 1.4]}, "PBEsol's initial-state changes of the near atoms' lines, with no hole, eV": {"Al236 2p": -0.17, "Al241 2p": -0.18, "Al183 2p": -0.06, "O216 1s": 0.11, "O270 1s": 0.41, "O187 1s": 0.33, "O235 1s": -0.06, "O229 1s": -0.42, "O175 1s": -0.27, "O215 1s": -0.2, "O266 1s": -0.2, "O250 1s": 0.06, "O185 1s": 0.01, "O237 1s": 0.01, "Al194 2p": -0.22, "Al257 2p": -0.03, "Al280 2p": 0.15}}], "agreement_of_the_functionals_on_the_changes": {"margin": 0.1, "all methods": {"on_each_atom's_sign": {"agree": 6, "disagree": 0, "too_close_to_tell": 2}, "on_each_pair's_order": {"agree": 27, "disagree": 0, "too_close_to_tell": 1}}, "r²SCAN against HSE06": {"on_each_atom's_sign": {"agree": 6, "disagree": 0, "too_close_to_tell": 2}, "on_each_pair's_order": {"agree": 27, "disagree": 0, "too_close_to_tell": 1}, "mean_difference": -0.0225, "mean_absolute_difference_as_percent_of_the_mean_size": 2.2, "mean_absolute_difference_in_changes_between_atoms_as_percent_of_their_mean_size": 1.7}, "PBEsol against HSE06": {"on_each_atom's_sign": {"agree": 6, "disagree": 0, "too_close_to_tell": 2}, "on_each_pair's_order": {"agree": 27, "disagree": 0, "too_close_to_tell": 1}, "mean_difference": -0.0537, "mean_absolute_difference_as_percent_of_the_mean_size": 7.6, "mean_absolute_difference_in_changes_between_atoms_as_percent_of_their_mean_size": 7.5}}, "median minutes for one hole on 32 CPUs, with each functional starting from the last one's orbitals": {"PBEsol": 4.1, "r²SCAN": 5.3, "HSE06": 38.0}, "run_times": ["single points of the ground state in VASP, in PBEsol, then r²SCAN, then HSE06, 3 runs (284 to 285 atoms): 2,641 to 3,945 s each on 32 vCPUs (AMD EPYC).", "single points with a core hole in VASP, in PBEsol, then r²SCAN, then HSE06, 19 runs (284 to 285 atoms): 2,008 to 20,908 s each on 32 vCPUs (AMD EPYC, Intel Xeon)."]}